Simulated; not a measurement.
{"formula": "K2NpO2Br4", "space_group": "C2/m", "property": "refractive index and optical absorption", "method": {"name": "r²SCAN+rVV10 by independent particles, moved to HSE06's gap, without excitons, local fields, phonons or spin–orbit coupling", "program": "dft", "known_error": "We have no test on magnets, and in our tests on 54 other crystals with direct gaps over 1.2 eV, it missed the refractive index measured below the gap by 3% on average."}, "notes": ["Spin–orbit coupling, which is left out, splits a partly filled f shell, and may change the gap and this spectrum markedly.", "The onsets share the error of HSE06's gap. We have no test on such magnets, and in our tests on four magnetic dioxides of actinides HSE06 missed the measured gap by 0.3 eV on average.", "The remaining notes are on the crystal's structure and ground state.", "A partly filled 5f shell has several states in r²SCAN, and a calculation can end in one that is up to 0.1 eV per atom above the lowest, with another gap and another ranking of the magnetic orders.", "The ground state's moments on neptunium are the spins alone, without the orbital moments that spin–orbit coupling brings. The real moments on neptunium, and their order, may be quite different, or they may vanish.", "r²SCAN puts the filled 5f levels of neptunium too high and the empty ones too low, so the real gap may be much wider than r²SCAN's, as it was by 1.5 to 2 eV in our tests of three dioxides.", "With spin–orbit coupling a gap in r²SCAN+rVV10 is usually too narrow, so it needn't be nearer the real one than the gap without.", "r²SCAN+rVV10 can choose the wrong magnetic order, or give one to a crystal that really has none."], "caution": "Some of these results are doubtful; see the notes after them.", "structure": {"cell": {"a": 11.541, "b": 7.76, "c": 5.599, "beta": 90.07}, "sites": [["K", "4i", 0.3509, 0, 0.7457], ["Np", "2a", 0, 0, 0], ["O", "4i", 0.1114, 0, 0.2117], ["Br", "8j", 0.1188, 0.2616, 0.7527]], "relaxed_in": "r²SCAN+rVV10", "starting_structure": "a calculated one, made by putting other elements into a structure from the Materials Project or the Crystallography Open Database and relaxing it with the learned potential PET-OMat"}, "values": {"refractive_index_at_long_wavelengths": 1.8, "electronic_permittivity": 3.24, "refractive_index_at_589_nm": 1.85, "refractive_index_at_589_nm_by_polarisation": {"at 41° from c": 1.77, "at 41° from a": 1.87, "along b": 1.92}, "birefringence_at_long_wavelengths": 0.102, "birefringence_at_589_nm": 0.152, "abbe_number": 18, "onset_of_direct_absorption_at_1_per_μm_eV": 3.35, "onset_above_band_gap_eV": 0.49, "onset_of_direct_absorption_at_10_per_μm_eV": 3.85, "direct_absorption_at_589_nm_per_μm": 0, "efficiency_of_an_ideal_solar_cell_0.5_μm_thick_by_direct_absorption_percent": 1.7}, "ground_state": {"method": "r²SCAN+rVV10", "program": "dft", "energy_above_hull_meV_per_atom": 22, "magnetic_order": "antiferromagnetic"}, "notes_on_the_results": {"notes": ["Every transition is moved up by 1.58 eV, which makes the least direct gap 2.87 eV, as in HSE06. That is also its band gap, to within 0.02 eV.", "The transition across r²SCAN+rVV10's least direct gap is forbidden or nearly so: its Kane energy 2|p|²/m is under 0.01 eV. No transition at that point up to 3.0 eV higher has a mean Kane energy of 1 eV.", "Direct absorption that is under 1 per μm, but can still matter in a thick piece, begins at the least direct gap of 2.87 eV.", "Some polarisation reaches 1 per μm at 3.34 eV, and at 3.90 eV all of them do, a spread of 0.56 eV. The first polarisation lies at 26° from b and the last at 45° from c, 90° apart.", "Up to 10 eV, the mean ε₂, smoothed by 0.1 eV, has 5 peaks, of which the lowest in energy and the most prominent are 1.9 at 4.0 eV, 1.4 at 5.0 eV, 1.6 at 7.9 eV and 3.7 at 9.5 eV.", "Sunlight (AM1.5G) offers 2.7 mA/cm² above the band gap of 2.86 eV, of which a film 500 nm thick on a mirror, with no reflection at its front, absorbs 0.7. With only the radiative loss of a perfect absorber with that gap, a film's efficiency would be 1.7%. That is as uncertain as the absorption near the edge.", "The shift exceeds the gap that it corrects, so the strength of the absorption near the edge is uncertain. Where that absorption is strong, the index is uncertain too, even at long wavelengths. In a magnet one shift for all transitions is crude, and those within an ion's own shell, which colour many such crystals, are missing. With Np, spin–orbit coupling could lower the edge by anything from almost nothing to about 1.2 eV, and no value from this spectrum is corrected for that. If p, d or f levels of Np form a band edge, spin–orbit coupling mixes them, which can brighten a weak or forbidden transition, though not one that parity forbids, and can shrink the spread between polarisations. r²SCAN+rVV10 misplaces the f levels of Np, so the transitions from or to them are unreliable."]}, "run_times": {"this_property": ["HSE06 single point with band energies, 2 runs (18 atoms, 18 k-points, bands at 6 k-points, spin-polarised): 6.2 to 6.5 min each on 32 vCPUs.", "PBEsol+U single point, 2 runs (18 atoms, 9 k-points, spin-polarised): 10 to 16 s each on 4 vCPUs (AMD EPYC).", "PBEsol+U search for the lowest filling of the orbitals (18 atoms, 9 k-points, spin-polarised, light settings): 48 s on 4 vCPUs (AMD EPYC).", "r²SCAN+rVV10 single point with independent-particle optics, 2 runs (18 atoms, 120 k-points, spin-polarised): 70 s (1 k-point for the optics, 52 empty bands) and 44 min (114 empty bands, k·p interpolation between the k-points) on 16 vCPUs.", "Together these used 19 vCPU-hours."]}}